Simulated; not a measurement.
{"formula": "C28H22CuN8O6", "space_group": "P-1", "property": "surface energy and band edges", "of": {"face": "(0 1 0)", "termination": "half a plane of H, with H at 0.24 Å beneath it as cut"}, "method": {"name": "r²SCAN+rVV10 on a slab, with HSE06 for the band edges that are marked so", "program": "dft", "known_error": "Magnets with a gap are untested, and on ten faces of other crystals ionisation energies were on average 0.8 eV too low in r²SCAN and 0.4 eV off in HSE06, and up to 1.7 and 1.1 too low."}, "notes": ["The slab was started in the crystal's magnetic order, and no other was tried at the face.", "Layers, chains or molecules can stay where the learned potential left them, with forces under the limit, so the outer atoms' moves are unsure.", "The moments are sizes, for each element's outermost atoms, however deep those lie. Each is within a sphere whose radius is about 0.4 of its atom's shortest bond, so a change in that bond at the face changes the value by that alone.", "The cut leaves half of one plane on each side, and a face that ends in a whole plane can have very different values.", "The cut breaks only hydrogen bonds, 5.7 H···O (1.79 to 1.80 Å) per nm², for the two new faces together.", "The slab's atoms weren't shaken in DFT, so any distortion that orders the orbitals at the face may have been missed. In our tests with a U on six faces whose ions have a choice of orbitals, shaking lowered two surface energies, by 12 and 23%.", "The slab is bare and stoichiometric. A learned potential (PET-OMat) chose its cut and starting positions, from which r²SCAN+rVV10 relaxed it, with its middle held. A reconstruction may have been missed.", "The remaining notes are on the crystal's structure and ground state.", "r²SCAN binds monovalent Cu in oxides too weakly against divalent Cu and the metal, by about 0.1 eV for each Cu atom in our test against measurement. So it makes Cu₂O unstable against CuO and Cu, though the real one is stable.", "Without a U, the gap in r²SCAN+rVV10 of a compound with moments on an open d shell can be several times too narrow.", "r²SCAN+rVV10 can choose the wrong magnetic order, or give one to a crystal that really has none."], "caution": "Some of these results are doubtful; see the notes after them.", "values": {"surface_energy_J_per_m2": 0.2, "ionisation_energy_eV": 5.25, "electron_affinity_eV": 3.49, "ionisation_energy_hse06_eV": 5.67, "electron_affinity_hse06_eV": 2.45, "gap_at_face_eV": 1.76, "tensile_surface_stress_averaged_over_directions_N_per_m": -0.2, "outer_atoms_move_out_from_slab_middle_A": {"H": {"least": -0.39, "greatest": 0.06}}, "moment_within_spheres_of_topmost_atoms_μB": {"Cu": 0.66}, "their_moment_within_spheres_in_the_crystal_μB": {"Cu": 0.64}}, "structure": {"cell": {"a": 6.569, "b": 8.713, "c": 10.794, "alpha": 99.99, "beta": 97.33, "gamma": 93.04}, "sites": [["Cu", "1a", 0, 0, 0], ["C", "2i", 0.0975, 0.6912, 0.3893], ["C", "2i", 0.1077, 0.1552, 0.2631], ["C", "2i", 0.1187, 0.2959, 0.4821], ["C", "2i", 0.22, 0.2475, 0.3709], ["C", "2i", 0.2324, 0.2099, 0.8869], ["C", "2i", 0.2727, 0.7146, 0.3234], ["C", "2i", 0.3151, 0.5996, 0.2248], ["C", "2i", 0.3874, 0.152, 0.1538], ["C", "2i", 0.395, 0.237, 0.8068], ["C", "2i", 0.4026, 0.852, 0.3593], ["C", "2i", 0.4252, 0.2937, 0.3669], ["C", "2i", 0.4329, 0.1236, 0.7054], ["C", "2i", 0.481, 0.6233, 0.1619], ["C", "2i", 0.5089, 0.244, 0.2569], ["O", "2i", 0.1374, 0.6179, 0.8941], ["O", "2i", 0.1612, 0.3232, 0.9506], ["O", "2i", 0.1828, 0.0665, 0.8897], ["N", "2i", 0.0548, 0.4234, 0.653], ["N", "2i", 0.0609, 0.7743, 0.4986], ["N", "2i", 0.1884, 0.1096, 0.156], ["N", "2i", 0.1946, 0.4172, 0.5723], ["H", "2i", 0.0518, 0.8819, 0.7377], ["H", "2i", 0.034, 0.6581, 0.9465], ["H", "2i", 0.0759, 0.5045, 0.7364], ["H", "2i", 0.1688, 0.5207, 0.9243], ["H", "2i", 0.2195, 0.491, 0.1969], ["H", "2i", 0.333, 0.0169, 0.6772], ["H", "2i", 0.333, 0.7232, 0.7512], ["H", "2i", 0.3691, 0.9396, 0.4367], ["H", "2i", 0.4495, 0.1113, 0.0669], ["H", "2i", 0.4865, 0.4678, 0.9127], ["H", "2i", 0.5174, 0.3676, 0.4476]], "relaxed_in": "r²SCAN+rVV10", "starting_structure": "a measured one from the Crystallography Open Database", "slab": {"atoms": 195, "thickness_A": 25.7, "surface_cell": {"a": 6.57, "b": 10.79, "gamma": 82.7}}}, "ground_state": {"method": "r²SCAN+rVV10", "program": "dft", "energy_above_hull_meV_per_atom": 209, "magnetic_order": "ferromagnetic", "kind_of_order_is_decided_in_this_method": false}, "notes_on_the_results": {"notes": ["Relaxing moves H atoms by up to 1.8 Å, so the values are of a face that has rearranged, and may no longer end as it was cut.", "Another cut of this face gives 0.21 J/m².", "The remaining notes are on the crystal's structure and ground state.", "Its volume ends 8% smaller than in the measured structure from which it began. The calculation leaves out thermal and zero-point expansion.", "The magnetic order is undecided, since the lowest states are too close to rank with confidence."]}, "run_times": {"this_property": ["The learned potential PET-OMat, first guess at the structure, which DFT may not use (65 atoms): 33 s on 4 vCPUs (Intel Xeon).", "The learned potential PET-OMat, screening and relaxations of candidate slabs, 6 runs: from 12 s (at most 96 atoms) to 18 min (at most 200 atoms, 13 faces) on 16 vCPUs, summing to 38 min.", "r²SCAN+rVV10 relaxation in a fixed cell, 7 runs (spin-polarised, cell with vacuum): from 98 s (195 atoms, 6 k-points, 6 steps) to 7.2 min (260 atoms, 4 k-points, 18 steps) on 16 vCPUs, summing to 29 min.", "r²SCAN+rVV10 single point, 13 runs (spin-polarised): from 19 s (65 atoms, 24 k-points) to 2.4 min (195 atoms, 8 k-points, cell with vacuum) on 16 vCPUs, summing to 14 min.", "r²SCAN+rVV10 single point with band energies, 4 runs (spin-polarised): from 10 s (65 atoms, 12 k-points, bands at 1 k-point) to 4.9 min (260 atoms, 6 k-points, bands at 17 k-points, cell with vacuum) on 16 vCPUs (AMD EPYC), summing to 10 min.", "HSE06 single point with band energies (65 atoms, 12 k-points, bands at 2 k-points, spin-polarised): 46 s on 32 vCPUs (Intel Xeon).", "HSE06 single point, 3 runs (spin-polarised, cell with vacuum): from 3.0 min (130 atoms, 4 k-points) to 4.7 min (195 atoms, 2 k-points) on 16 vCPUs, summing to 12 min.", "Together these used 28 vCPU-hours.", "These runs were for 4 cuts of its faces together."]}}